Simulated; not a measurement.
{"formula": "SrLa2Co3O9", "space_group": "P-1", "property": "electric field gradients and quadrupole couplings", "method": {"name": "r²SCAN+U (U = 2.3 eV on Co)", "program": "dft", "known_error": "In our tests on 74 crystals, none a known magnet or with a U, 83 quadrupole couplings lay typically 10% from the measured ones, but small ones can be far off, and in four salts with nearly degenerate d orbitals Fe's Mössbauer splittings were mostly 1.6 to 3 times too large."}, "notes": ["The gradients are for atoms at rest. Vzz is the tensor's principal value of largest size. A coupling is the size of eQVzz/h, for the isotope's tabulated quadrupole moment Q (Stone, IAEA, INDC(NDS)-0833, 2021). A site's number counts its element's sites in the structure's order.", "The gradients are those of the magnetic state, whose order, uneven filling of the orbitals or slight distortion can give a site a gradient or an asymmetry that the structure's symmetry forbids. Where it makes a site's atoms differ, the largest is given. An NQR line leaves out the hyperfine field of that order, which would split it.", "The remaining notes are on the crystal's structure and ground state.", "The crystal's structure is within 0.1 Å of space group P-3.", "r²SCAN+U can choose the wrong magnetic order, or give one to a crystal that really has none."], "caution": "The crystal's structure or ground state is in some doubt; see the notes after the results.", "values": {"sites": {"Sr": {"Vzz_1e21_V_per_m2": 2.68, "asymmetry": 0.1, "isotope": "87Sr", "quadrupole_coupling_size_MHz": 19.8, "highest_NQR_line_MHz": 3.29}, "La": {"Vzz_1e21_V_per_m2": 1.31, "asymmetry": 0.33, "isotope": "139La", "quadrupole_coupling_size_MHz": 6.55, "highest_NQR_line_MHz": 1.39}, "Co1": {"Vzz_1e21_V_per_m2": 11.9, "asymmetry": 0.27, "Vzz_axis": "at 52° to its shortest bond (to O)", "isotope": "59Co", "quadrupole_coupling_size_MHz": 121, "highest_NQR_line_MHz": 25.7}, "Co2": {"Vzz_1e21_V_per_m2": 11.4, "asymmetry": 0.2, "Vzz_axis": "along c", "isotope": "59Co", "quadrupole_coupling_size_MHz": 116, "highest_NQR_line_MHz": 24.7}, "O1": {"Vzz_1e21_V_per_m2": 13.3, "asymmetry": 0.37, "isotope": "17O", "quadrupole_coupling_size_MHz": 8.24, "highest_NQR_line_MHz": 2.41}, "O2": {"Vzz_1e21_V_per_m2": 13.3, "asymmetry": 0.39, "isotope": "17O", "quadrupole_coupling_size_MHz": 8.24, "highest_NQR_line_MHz": 2.4}, "O3": {"Vzz_1e21_V_per_m2": 13.4, "asymmetry": 0.36, "isotope": "17O", "quadrupole_coupling_size_MHz": 8.28, "highest_NQR_line_MHz": 2.42}, "O4": {"Vzz_1e21_V_per_m2": 11.6, "asymmetry": 0.1, "isotope": "17O", "quadrupole_coupling_size_MHz": 7.2, "highest_NQR_line_MHz": 2.16}, "O5": {"Vzz_1e21_V_per_m2": 11.9, "asymmetry": 0.07, "isotope": "17O", "quadrupole_coupling_size_MHz": 7.38, "highest_NQR_line_MHz": 2.21}, "O6": {"Vzz_1e21_V_per_m2": 11.9, "asymmetry": 0.1, "isotope": "17O", "quadrupole_coupling_size_MHz": 7.37, "highest_NQR_line_MHz": 2.21}}}, "structure": {"cell": {"a": 5.424, "b": 5.418, "c": 6.639, "alpha": 90.15, "beta": 90.05, "gamma": 59.94}, "sites": [["Sr", "1a", 0, 0, 0], ["La", "2i", 0.3335, 0.3328, 0.67], ["Co", "1b", 0, 0, 0.5], ["Co", "2i", 0.3331, 0.3336, 0.1662], ["O", "1c", 0, 0.5, 0], ["O", "1d", 0.5, 0, 0], ["O", "1e", 0.5, 0.5, 0], ["O", "2i", 0.1464, 0.6604, 0.3426], ["O", "2i", 0.191, 0.1438, 0.3389], ["O", "2i", 0.3379, 0.8127, 0.6593]], "relaxed_in": "r²SCAN+U (U = 2.3 eV on Co)", "starting_structure": "a calculated one from the Alexandria database"}, "ground_state": {"method": "r²SCAN+U", "program": "dft", "energy_above_hull_meV_per_atom": 21, "magnetic_order": "ferromagnetic"}, "notes_on_the_results": {"notes": ["By Löwdin's projections, Co1's d orbitals hold 7.10 electrons, and dxy + dx²−y² − (dxz + dyz)/2 − dz² is +0.42, with z along the axis of Vzz; Co2's d orbitals hold 7.11 electrons, and dxy + dx²−y² − (dxz + dyz)/2 − dz² is +0.41, with z along the axis of Vzz. These counts move charge from anions to cations, so they compare only between sites with like neighbours, and to about 0.03 electron. A positive imbalance makes Vzz more positive, but uneven p orbitals, which aren't counted, often outweigh it.", "At Sr, La, O1, O2, O3, O4, O5 and O6, a coarser mesh of k-points may change the gradient by up to a quarter, or by 0.04 × 10²¹ V/m² where it is small.", "The remaining notes are on the crystal's structure and ground state.", "Another structure of this formula, one from the Materials Project in space group P-1, lies 9 meV per atom below the crystal.", "The electrons with a U may settle in several states, and this is the lowest that a search found in this cell.", "The crystal comes out as a metal with its U, which suits insulators: a U favours moments, and an order of charges or orbitals that would open a gap can be missed."]}, "run_times": {"this_property": ["r²SCAN+U single point with electric field gradients, 2 runs (15 atoms, spin-polarised): 61 s (540 k-points) and 2.5 min (1,152 k-points) on 16 vCPUs (AMD EPYC).", "r²SCAN+U single point (15 atoms, 540 k-points, spin-polarised): 3.2 min on 16 vCPUs (Intel Xeon).", "Together these used 1.8 vCPU-hours."]}}